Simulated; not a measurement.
{"formula": "Hf2AlGe3", "space_group": "Amm2", "property": "plasma frequency and Fermi velocity", "method": {"name": "r²SCAN", "program": "The DFT code and BoltzTraP2 26.3.1", "known_error": "In our tests on 28 metals, its plasma frequencies missed the measured ones by 13% in the median and were mostly too high, most of all in the magnets Fe and FeSn, at 1.7 and 2.6 times the measured."}, "notes": ["BoltzTraP2 interpolated the bands from 335 irreducible k-points. The sums over the Fermi surface are at 300 K, without spin–orbit coupling. The plasma frequency is Drude's, unscreened. All electrons are taken to have one mean free path λ, which isn't calculated. Correlations that make electrons heavier are left out."], "values": {"plasma_frequency_eV": 3.81, "rms_fermi_velocity_1e5_m_per_s": 6.52, "resistivity_times_mean_free_path_1e-16_ohm_m2": 23.4, "lowest_plasma_frequency_eV": 2.96, "highest_plasma_frequency_eV": 4.93, "resistivity_times_mean_free_path_along_best_axis_1e-16_ohm_m2": 15.2, "resistivity_times_mean_free_path_along_worst_axis_1e-16_ohm_m2": 33.8}, "structure": {"cell": {"a": 3.765, "b": 3.797, "c": 14.806}, "sites": [["Hf", "2a", 0, 0, 0], ["Hf", "2b", 0.5, 0, 0.201], ["Al", "2a", 0, 0, 0.3501], ["Ge", "2a", 0, 0, 0.664], ["Ge", "2b", 0.5, 0, 0.5356], ["Ge", "2b", 0.5, 0, 0.8512]], "relaxed_in": "r²SCAN", "starting_structure": "a calculated one, made by putting other elements into a structure from the Materials Project or the Crystallography Open Database and relaxing it with the learned potential PET-OMat"}, "ground_state": {"method": "r²SCAN", "program": "dft", "energy_above_hull_meV_per_atom": 0, "magnetic_order": "none"}, "notes_on_the_results": {"notes": ["The plasma frequency is 4.93 eV along b, 3.25 along a and 2.96 along c, with a root mean square of 3.81. On their own k-mesh, these sums have 0.23 states per eV and atom at the Fermi level.", "The resistivity times λ is 15.2 × 10⁻¹⁶ Ω m² along b, 30.5 along a and 33.8 along c, with a harmonic mean of 23.4."]}, "run_times": {"this_property": ["r²SCAN single point with band energies (6 atoms, 448 k-points, bands at 132 k-points): 17 s on 4 vCPUs (AMD EPYC).", "r²SCAN single point with band energies, 2 runs (6 atoms, 448 k-points): 11 s (bands at 320 k-points) and 13 s (bands at 335 k-points) on 16 vCPUs (AMD EPYC).", "BoltzTraP2, band interpolation and Boltzmann transport, 2 runs (6 atoms, 3 bands): 4 s (132 irreducible k-points) and 4 s (335 irreducible k-points) on 4 vCPUs (AMD EPYC).", "Together these used 8.1 vCPU-minutes."]}}